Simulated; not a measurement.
{"formula": "TiRuRh2", "space_group": "P4/mmm", "property": "electric field gradients and quadrupole couplings", "method": {"name": "r²SCAN", "program": "dft", "known_error": "In our tests on 74 crystals, 83 quadrupole couplings of various elements lay typically 10% from the measured ones, and within 25% four times in five, though small ones can be far off."}, "notes": ["The gradients are for atoms at rest. Vzz is the tensor's principal value of largest size. A coupling is the size of eQVzz/h, for the isotope's tabulated quadrupole moment Q (Stone, IAEA, INDC(NDS)-0833, 2021)."], "caution": "Some of these results are doubtful; see the notes after them.", "values": {"sites": {"Ti": {"Vzz_1e21_V_per_m2": 0.39, "asymmetry": 0.0, "Vzz_axis": "along c", "isotope": "49Ti", "quadrupole_coupling_size_MHz": 2.3, "highest_NQR_line_MHz": 0.494}, "Ru": {"Vzz_1e21_V_per_m2": -0.43, "asymmetry": 0.0, "isotope": "101Ru", "quadrupole_coupling_size_MHz": 4.78, "highest_NQR_line_MHz": 1.44}, "Rh": {"Vzz_1e21_V_per_m2": -3.47, "asymmetry": 0.93}}}, "structure": {"cell": {"a": 3.826, "c": 3.813}, "sites": [["Ti", "1a", 0, 0, 0], ["Ru", "1c", 0.5, 0.5, 0], ["Rh", "2e", 0, 0.5, 0.5]], "relaxed_in": "r²SCAN", "starting_structure": "a calculated one from the Alexandria database"}, "ground_state": {"method": "r²SCAN", "program": "dft", "energy_above_hull_meV_per_atom": 80, "magnetic_order": "none"}, "notes_on_the_results": {"notes": ["At Ru and Rh, a coarser mesh of k-points may change the gradient by up to a quarter, or by 0.04 × 10²¹ V/m² where it is small.", "Where the asymmetry is near 1, Vzz's sign and axis say little."]}, "run_times": {"this_property": ["r²SCAN single point with electric field gradients (4 atoms, 17,640 k-points): 18 s on 16 vCPUs (AMD EPYC).", "r²SCAN single point with electric field gradients (4 atoms, 6,750 k-points): 24 s on 4 vCPUs (AMD EPYC).", "Together these used 6.4 vCPU-minutes."]}}